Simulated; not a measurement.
{"formula": "SrRuO3", "space_group": "C222_1", "property": "surface energy and work function", "of": {"face": "(1 1 0)", "termination": "Sr, with O at 0.21 Å beneath it as cut"}, "method": {"name": "r²SCAN on a slab", "program": "dft", "known_error": "In our r²SCAN tests on four faces of Fe and Ni, work functions were 0.25 to 1.0 eV too low, and Fe's mean surface energy matched measurement; other magnets' are untested."}, "notes": ["Those differ slightly, which adds to the error of any difference between the runs, and can by itself fail a check.", "The slab was started in the crystal's magnetic order, and no other was tried at the face.", "The surface stress is rough: in our test on one face of a metal, it went from 0.8 to 1.9 N/m with the mesh and the thickness.", "The moments are sizes, for each element's outermost atoms, however deep those lie. Each is within a sphere whose radius is about 0.4 of its atom's shortest bond, so a change in that bond at the face changes the value by that alone.", "The cut breaks 19.1 Sr–O (2.55 to 2.88 Å) and 3.8 Ru–O (1.99 Å) bonds per nm², besides 7.6 Sr–O (3.20 Å) contacts, for the two new faces together.", "The slab is bare and stoichiometric. A learned potential (PET-OMat) chose its cut and starting positions, from which r²SCAN relaxed it. A reconstruction may have been missed, and no other thickness was tried.", "The remaining notes are on the crystal's structure and ground state.", "Without a U, r²SCAN can turn an insulating oxide or halide with moments into a metal.", "r²SCAN can give a metal moments that are too large, or that the real one lacks, and can choose the wrong order."], "caution": "The crystal's structure or ground state is in some doubt; see the notes after the results.", "values": {"surface_energy_J_per_m2": 0.95, "work_function_eV": 3.06, "tensile_surface_stress_averaged_over_directions_N_per_m": -0.1, "outer_atoms_move_out_from_slab_middle_A": {"Sr": -0.33}, "moment_within_spheres_of_topmost_atoms_μB": {"Ru": 0.75}, "their_moment_within_spheres_in_the_crystal_μB": {"Ru": 0.87}}, "measured": ["Measured on SrRuO3 (Pnma): work function 5.3 eV (approximate value).", "Measured on SrRuO3 (perovskite, Pnma): work function 5.2 eV."], "structure": {"cell": {"a": 5.597, "b": 9.635, "c": 9.388}, "sites": [["Sr", "4a", 0.0328, 0, 0], ["Sr", "4b", 0, 0.3454, 0.25], ["Ru", "8c", 0.0365, 0.3309, 0.8828], ["O", "4a", 0.5765, 0, 0], ["O", "4b", 0, 0.8308, 0.25], ["O", "8c", 0.1731, 0.2492, 0.4723], ["O", "8c", 0.2368, 0.4104, 0.7231]], "relaxed_in": "r²SCAN", "starting_structure": "a calculated one from the Open Quantum Materials Database", "slab": {"atoms": 60, "thickness_A": 14.5, "surface_cell": {"a": 5.57, "b": 9.39, "gamma": 90.0}}}, "ground_state": {"method": "r²SCAN", "program": "dft", "energy_above_hull_meV_per_atom": 27, "magnetic_order": "antiferromagnetic"}, "notes_on_the_results": {"notes": ["The remaining notes are on the crystal's structure and ground state.", "The crystal lies 27 meV per atom above another structure of this formula, one from the Materials Project in space group Pnma.", "The ground state leaves out spin–orbit coupling, which is strong on Ru, and can change or remove the moments, and with them the order and any gap."]}, "run_times": {"this_property": ["The learned potential PET-OMat, first guess at the structure, which DFT may not use (20 atoms): 8 s on 4 vCPUs (Intel Xeon).", "The learned potential PET-OMat, screening and relaxations of candidate slabs, 3 runs (at most 96 atoms): from 72 s (1 face) to 5.0 min (12 faces) on 16 vCPUs (AMD EPYC), summing to 9.1 min.", "r²SCAN relaxation in a fixed cell, 3 runs (60 atoms, 28 k-points, spin-polarised, cell with vacuum): from 5.3 min (6 steps) to 7.2 min (8 steps) on 16 vCPUs (AMD EPYC), summing to 19 min.", "r²SCAN single point, 8 runs (spin-polarised): from 1.9 min (20 atoms, 700 k-points) to 8.8 min (60 atoms, 60 k-points, cell with vacuum) on 16 vCPUs (AMD EPYC), summing to 41 min.", "r²SCAN single point, 2 runs (80 atoms, 60 k-points, spin-polarised, cell with vacuum): 6.9 to 7.3 min each on 32 vCPUs (AMD EPYC).", "r²SCAN relaxation in a fixed cell, with its SCF unconverged (40 atoms, 49 k-points, spin-polarised, cell with vacuum): 14 min on 16 vCPUs (AMD EPYC).", "r²SCAN relaxation in a fixed cell (40 atoms, 49 k-points, spin-polarised, cell with vacuum, 18 steps): 2.1 h on 32 vCPUs (AMD EPYC).", "r²SCAN relaxation in a fixed cell, 2 runs (80 atoms, 28 k-points, spin-polarised, cell with vacuum): 2.5 h (11 steps) and 3.2 h (17 steps) on 16 vCPUs (AMD EPYC).", "Together these used 186 vCPU-hours.", "These runs were for 6 cuts of its faces together."]}}